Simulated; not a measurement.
{"formula": "Mn4ZnC2P", "space_group": "P-6m2", "property": "Bader charges", "method": {"name": "r²SCAN, with Bader's analysis of the density", "program": "our DFT code", "known_error": "In our tests on over 100 crystals, our DFT code's and VASP's mean charges of an element differed by 0.01 e in the median, and by about 0.3 e at most, in perchlorates, where our DFT code's match a calculation with all the electrons."}, "notes": ["Sites are numbered by element in the order of the structure's list, and are given only where an element's atoms differ by 0.05 e or more.", "A Bader charge is not an oxidation state: in a salt it's usually smaller, and in an alloy it also counts how the atoms share the space.", "Our own script averages the atoms' charges, and gives any maximum of the density on a bond between two like atoms of a non-metal or metalloid to those atoms.", "Electrons between the atoms, as in an electride, count as an atom's unless the density has a maximum there.", "The remaining notes are on the crystal's structure and ground state.", "r²SCAN can give a metal moments that are too large, or that the real one lacks, and can choose the wrong order."], "values": {"mean_charges_e": {"Mn": 0.92, "Zn": -0.19, "C": -1.37, "P": -0.73}, "charges_of_unlike_sites_e": {"Mn1": 1.0, "Mn2": 0.84}, "mean_basin_volumes_Å3": {"Mn": 9.3, "Zn": 16.2, "C": 9.8, "P": 14.9}}, "structure": {"cell": {"a": 2.972, "c": 11.487}, "sites": [["Mn", "2g", 0, 0, 0.3604], ["Mn", "2h", "1/3", "2/3", 0.181], ["Zn", "1a", 0, 0, 0], ["C", "2i", "2/3", "1/3", 0.2581], ["P", "1d", "1/3", "2/3", 0.5]], "relaxed_in": "r²SCAN", "starting_structure": "a calculated one from the Open Quantum Materials Database"}, "ground_state": {"method": "r²SCAN", "program": "our DFT code", "energy_above_hull_meV_per_atom": 123, "magnetic_order": "ferrimagnetic"}, "run_times": {"this_property": ["Our DFT code, r²SCAN single point with Bader charges (8 atoms, 1,445 k-points, spin-polarised): 3.7 min on 4 vCPUs (Intel Xeon)."]}}